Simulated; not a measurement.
{"formula": "Ac2FeCrO6", "space_group": "P4/mmm", "property": "electric field gradients and quadrupole couplings", "method": {"name": "r²SCAN+U (U = 2.5 eV on Fe and 1 eV on Cr)", "program": "dft", "known_error": "In our tests on 74 crystals, none a known magnet or with a U, 83 quadrupole couplings lay typically 10% from the measured ones, but small ones can be far off, and in four salts with nearly degenerate d orbitals Fe's Mössbauer splittings were mostly 1.6 to 3 times too large."}, "notes": ["The gradients are for atoms at rest. Vzz is the tensor's principal value of largest size. A coupling is the size of eQVzz/h, for the isotope's tabulated quadrupole moment Q (Stone, IAEA, INDC(NDS)-0833, 2021). A site's number counts its element's sites in the structure's order.", "We haven't compared a gradient at Ac with measurement, so the known error doesn't cover it.", "The values leave out spin–orbit coupling.", "The remaining notes are on the crystal's structure and ground state.", "In our tests on oxides, the gap in r²SCAN with a U missed measured ones by 0.5 eV on average, and was about as often too wide as too narrow.", "r²SCAN+U can choose the wrong magnetic order, or give one to a crystal that really has none."], "caution": "Some of these results are doubtful; see the notes after them.", "structure": {"cell": {"a": 5.606, "c": 3.955}, "sites": [["Fe", "1a", 0, 0, 0], ["Cr", "1c", 0.5, 0.5, 0], ["Ac", "2e", 0, 0.5, 0.5], ["O", "1b", 0, 0, 0.5], ["O", "1d", 0.5, 0.5, 0.5], ["O", "4j", 0.2518, 0.2518, 0]], "relaxed_in": "r²SCAN+U (U = 2.5 eV on Fe and 1 eV on Cr)", "starting_structure": "a calculated one from the Alexandria database"}, "values": {"sites": {"Fe": {"Vzz_1e21_V_per_m2": -1.57, "asymmetry": 0.02}, "Cr": {"Vzz_1e21_V_per_m2": 0.95, "asymmetry": 0.01, "isotope": "53Cr", "quadrupole_coupling_size_MHz": 3.44, "highest_NQR_line_MHz": 1.72}, "Ac": {"Vzz_1e21_V_per_m2": 1.34, "asymmetry": 0.81}, "O1": {"Vzz_1e21_V_per_m2": 3.31, "asymmetry": 0.0, "Vzz_axis": "along c (towards a neighbouring Fe)", "isotope": "17O", "quadrupole_coupling_size_MHz": 2.05, "highest_NQR_line_MHz": 0.614}, "O2": {"Vzz_1e21_V_per_m2": 4.49, "asymmetry": 0.0, "Vzz_axis": "along c (towards a neighbouring Cr)", "isotope": "17O", "quadrupole_coupling_size_MHz": 2.78, "highest_NQR_line_MHz": 0.834}, "O3": {"Vzz_1e21_V_per_m2": 4.04, "asymmetry": 0.03, "Vzz_axis": "at right angles to c (along its bonds to Cr and Fe)", "isotope": "17O", "quadrupole_coupling_size_MHz": 2.5, "highest_NQR_line_MHz": 0.75}}}, "ground_state": {"method": "r²SCAN+U", "program": "dft", "energy_above_hull_meV_per_atom": 13, "magnetic_order": "antiferromagnetic"}, "notes_on_the_results": {"notes": ["By Löwdin's projections, O1's p orbital along the axis of Vzz holds 1.66 electrons, and the two across it 1.69 each on average; O2's p orbital along the axis of Vzz holds 1.59 electrons, and the two across it 1.69 each on average; O3's p orbital along the axis of Vzz holds 1.62 electrons, and the two across it 1.69 each on average. These counts move charge from anions to cations, so they compare only between sites with like neighbours, and to about 0.03 electron. In our tests an imbalance of under 0.2 electron followed the gradient poorly.", "The gradients are those of the magnetic state, whose order, uneven filling of the orbitals or slight distortion can give a site a gradient or an asymmetry that the structure's symmetry forbids. Where it makes a site's atoms differ, the largest is given. Vzz runs from +3.39 to +4.04 at O3 and from +1.29 to +1.34 at Ac. An NQR line leaves out the hyperfine field of that order, which would split it.", "Where the asymmetry is near 1, Vzz's sign and axis say little.", "The remaining notes are on the crystal's structure and ground state.", "In its magnetic order, a distortion shifts atoms by up to 0.01 Å, which is averaged out in the structure that is given."]}, "run_times": {"this_property": ["r²SCAN+U single point with electric field gradients (20 atoms, 180 k-points, spin-polarised): 41 s on 16 vCPUs (Intel Xeon).", "r²SCAN+U single point (20 atoms, 180 k-points, spin-polarised): 75 s on 16 vCPUs (Intel Xeon).", "Together these used 31 vCPU-minutes."]}}